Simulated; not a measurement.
{"formula": "Tl4MnSc3Se8", "space_group": "R-3m", "property": "relaxed structure and formation energy", "method": {"name": "r²SCAN+rVV10", "program": "our DFT code"}, "notes": ["A learned potential took the relaxation's first steps, and DFT finished it. No distortion of lower symmetry was looked for, except any that an order of spins or orbitals brings, so the crystal may be unstable against one.", "The values with spin–orbit coupling rest on a further run, with no atom moved and the spins started along c. All the others leave it out. In our tests on six compounds, our DFT code and VASP differed by 0.01 eV per atom on average in the coupling's effect on the formation energy.", "The hull is built from a list of measured and predicted phases of these elements, in the same method. Most of those were relaxed by a learned potential and then loosely by DFT, which in a few left the potential's cell as it was.", "In our tests the cohesive energies of 22 transition metals missed by 0.4 eV per atom on average, and a compound carries its elements' errors in proportion.", "Without spin–orbit coupling, which lowers free atoms of Tl, Pb, Bi and Po, the cohesive energy is too high.", "The states at the Fermi level are averaged over about 0.1 eV.", "A label such as Tl1 counts that element's sites, in the structure's order.", "Our list of phases has no other structure of this formula, so none was compared.", "Without a U, r²SCAN+rVV10 can turn an insulating sulfide or selenide with moments into a metal, as r²SCAN did GaV₄S₈ in our tests, though most such metals had no gap in HSE06 either.", "r²SCAN+rVV10 can give a metal moments that are too large, or that the real one lacks, and can choose the wrong order."], "values": {"formation_energy_eV_per_atom": -1.245, "energy_above_hull_meV_per_atom": 17, "cohesive_energy_eV_per_atom": 4.19, "band_gap_eV": 0.0, "states_at_fermi_level_per_eV_per_atom": 0.2, "unenhanced_sommerfeld_coefficient_mJ_per_K2_per_mol_of_atoms": 0.47, "density_g_per_cm3": 6.78, "volume_Å3_per_atom": 25.1, "magnetic_order": "ferromagnetic", "kind_of_order_is_decided_in_this_method": true, "net_moment_μB_per_formula_unit": 4.34, "formation_energy_with_spin_orbit_eV_per_atom": -1.21, "band_gap_with_spin_orbit_eV": 0.0, "states_at_fermi_level_with_spin_orbit_per_eV_per_atom": 0.19, "dimensions_of_bonding": 3, "is_polar": false, "nearest_neighbours_Å": {"Mn–Se": 2.68, "Sc–Se": 2.71, "Tl–Se": 3.21}, "neighbours": {"Tl1": "6 Se at 3.24 Å [TlSe₆ octahedron, angles 76 to 104°]", "Tl2": "6 Se at 3.21 Å", "Mn": "6 Se at 2.68 Å [MnSe₆ octahedron]", "Sc": "6 Se at 2.71 Å [ScSe₆ octahedron, angles 86 to 94°]", "Se1": "3 Sc at 2.71 Å and 3 Tl at 3.21 Å", "Se2": "1 Mn at 2.68 Å, 2 Sc at 2.71 Å and 3 Tl (2 at 3.21 and 1 at 3.24 Å)"}, "shortest_distances_of_other_pairs_Å": {"Tl–Tl": 3.93, "Mn–Sc": 3.93, "Sc–Sc": 3.93}, "lowest_mixture_of_other_formulas": [{"formula": "TlScSe2", "space_group": "R-3m", "share_of_atoms": 0.75, "formation_energy_eV_per_atom": -1.457, "structure_is_from": "the Materials Project"}, {"formula": "TlMnSe2", "space_group": "R-3m", "share_of_atoms": 0.25, "formation_energy_eV_per_atom": -0.674, "structure_is_from": "OQMD"}], "energy_above_that_mixture_meV_per_atom": 17}, "structure": {"cell": {"a": 7.851, "c": 22.569}, "sites": [["Tl", "3a", 0, 0, 0], ["Tl", "9e", 0.5, 0, 0], ["Mn", "3b", 0, 0, 0.5], ["Sc", "9d", 0.5, 0, 0.5], ["Se", "6c", 0, 0, 0.2328], ["Se", "18h", 0.1647, 0.8353, 0.5652]], "relaxed_in": "r²SCAN+rVV10", "before_relaxation": {"source": "a calculated one from the Alexandria database", "space_group": "R-3m", "cell": {"a": 7.917, "c": 22.853}, "sites": [["Tl", "3a", 0, 0, 0], ["Tl", "9e", 0.5, 0, 0], ["Mn", "3b", 0, 0, 0.5], ["Sc", "9d", 0.5, 0, 0.5], ["Se", "6c", 0, 0, 0.2324], ["Se", "18h", 0.1633, 0.8367, 0.5641]]}}, "notes_on_the_results": {"notes": ["Through its 6 Se, Tl1 shares edges with 6 Tl and 6 Sc, and corners with 6 Mn. Through its 6 Se, Tl2 shares edges with 6 Tl, 2 Mn and 4 Sc, and corners with 6 Sc. Through its 6 Se, Mn shares edges with 6 Tl and 6 Sc, and corners with 6 Tl. Through its 6 Se, Sc shares edges with 6 Tl, 2 Mn and 4 Sc, and corners with 6 Tl.", "The formation energy is relative to hcp Tl, antiferromagnetic δ-Mn (lower in r²SCAN+rVV10 than its usual form), hcp Sc (ferromagnetic in r²SCAN+rVV10, unlike the real metal; the moments lower that metal by about 40 meV per Sc atom) and trigonal Se.", "Its Fermi level lies about 0.8 eV below a gap of about 0.7 eV, with 1 hole between them for every 16 atoms."], "on_the_method": {"known_error": "On compounds with a large volume per atom in our tests, it missed measured formation enthalpies by 0.06 eV per atom and volumes by 1.7% on average. Its competing phases and elements may have used any of our builds. Put on one zero, their energies agreed within 0.13 meV per atom in nine of ten, but about one magnetic run in fifty ended in another state."}}, "run_times": {"relaxation_and_ground_state": ["The learned potential PET-OMat, first guess at the structure, which DFT may not use (16 atoms): 6 s on 4 vCPUs (AMD EPYC).", "Our DFT code, r²SCAN+rVV10 single point (16 atoms, 25 k-points, spin-polarised): 25 s on 4 vCPUs (Intel Xeon).", "Our DFT code, r²SCAN+rVV10 single point, 10 runs (spin-polarised, light settings): from 7 s (16 atoms, 4×4×4 k-mesh) to 61 s (32 atoms, 64 k-points) on 16 vCPUs, summing to 4.7 min.", "Our DFT code, r²SCAN+rVV10 relaxation, 4 runs (spin-polarised): from 32 s (16 atoms, 100 k-points, 6 steps) to 4.9 min (32 atoms, 350 k-points, 4 steps) on 16 vCPUs (Intel Xeon), summing to 7.4 min.", "Our DFT code, r²SCAN+rVV10 single point with band energies (16 atoms, 700 k-points, bands at 90 k-points, spin-polarised): 97 s on 16 vCPUs (Intel Xeon).", "Our DFT code, r²SCAN+rVV10 single point with density of states (16 atoms, 4×4×4 k-mesh, 8×8×8 k-mesh for the density of states, spin-polarised): 39 s on 16 vCPUs (Intel Xeon).", "Our DFT code, r²SCAN+rVV10+SOC single point with density of states (16 atoms, 4×4×4 k-mesh, 8×8×8 k-mesh for the density of states): 30 s on 16 vCPUs (AMD EPYC).", "Together these used 4.0 vCPU-hours."]}}